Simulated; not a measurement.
{"formula": "Ca(SH)Br", "space_group": "P6_3mc", "property": "refractive index and optical absorption", "method": {"name": "r²SCAN+rVV10 by independent particles, moved to HSE06's gap, without excitons, local fields, phonons or spin–orbit coupling", "program": "dft", "known_error": "In our tests on 54 crystals with direct gaps over 1.2 eV, it missed the refractive index measured below the gap by 3% on average, while Abbe numbers were about a quarter too high, and absorption near the edge was often only half the measured."}, "notes": ["Local fields would lower the index and the absorption most for light polarised perpendicular to its layers. In our tests on four layered semiconductors, that index less the one within the layers was 0.2 to 0.6 too high, so a large birefringence may be half the real one, and a small one many times too small or of the wrong sign.", "The remaining notes are on the crystal's structure and ground state.", "The gap in r²SCAN+rVV10 is typically 20 to 30% too narrow, by our tests."], "caution": "Some of these results are doubtful; see the notes after them.", "values": {"refractive_index_at_long_wavelengths": 1.8, "electronic_permittivity": 3.24, "refractive_index_at_589_nm": 1.84, "refractive_index_at_589_nm_by_polarisation": {"across c": 1.84, "along c": 1.82}, "birefringence_at_long_wavelengths": 0.017, "birefringence_at_589_nm": 0.022, "abbe_number": 31, "onset_of_direct_absorption_at_1_per_μm_eV": 5.42, "onset_above_band_gap_eV": 0.08, "onset_of_direct_absorption_at_10_per_μm_eV": 5.72, "direct_absorption_at_589_nm_per_μm": 0, "efficiency_of_an_ideal_solar_cell_0.5_μm_thick_by_direct_absorption_percent": 0.0}, "structure": {"cell": {"a": 4.305, "c": 12.145}, "sites": [["Ca", "2b", "1/3", "2/3", 0], ["H", "2a", 0, 0, 0.2123], ["S", "2a", 0, 0, 0.1019], ["Br", "2b", "1/3", "2/3", 0.365]], "relaxed_in": "r²SCAN+rVV10", "starting_structure": "a calculated one, made by putting other elements into a structure from the Materials Project or the Crystallography Open Database and relaxing it with the learned potential PET-OMat"}, "ground_state": {"method": "r²SCAN+rVV10", "program": "dft", "energy_above_hull_meV_per_atom": 29, "magnetic_order": "none"}, "notes_on_the_results": {"notes": ["Every transition is moved up by 0.66 eV, which makes the least direct gap 5.33 eV, as in HSE06. That is also its band gap.", "The transition across r²SCAN+rVV10's least direct gap, at Γ, is allowed: its Kane energy 2|p|²/m is 2.02 eV, as a mean over polarisations (3.0 across c and 0.00 along c). That is summed over the 2 transitions within about 0.03 eV of the lowest.", "Some polarisation reaches 1 per μm at 5.37 eV, and at 5.58 eV all of them do, a spread of 0.21 eV. By axis, it is first reached at 5.37 eV across c and 5.58 eV along c.", "Up to 12 eV, the mean ε₂, smoothed by 0.1 eV, has 5 peaks, of which the lowest in energy and the most prominent are 2.0 at 6.0 eV, 5.5 at 6.9 eV, 5.1 at 8.5 eV and 4.5 at 9.9 eV.", "Spin–orbit coupling, which is left out, narrows the band gap by 0.06 eV, and may move the onsets by as much.", "The onsets share the error of HSE06's gap. In our tests on crystals other than halides to which it gave 4 to 6 eV, HSE06 missed 14 measured band gaps by 0.4 eV on average, nearly always too narrow, and 28 edges of absorption by as much, either way."]}, "run_times": {"this_property": ["HSE06 single point with band energies (8 atoms, 50 k-points, bands at 3 k-points): 12 s on 16 vCPUs (AMD EPYC).", "r²SCAN+rVV10 single point with independent-particle optics (8 atoms, 147 k-points, 71 bands, k·p interpolation between the k-points): 39 s on 4 vCPUs (Intel Xeon).", "r²SCAN+rVV10 single point with independent-particle optics (8 atoms, 147 k-points, 1 k-point for the optics, 31 empty bands): 21 s on 4 vCPUs (Intel Xeon).", "Together these used 7.2 vCPU-minutes."]}}